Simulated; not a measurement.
{"formula": "BaCu2MnCl8", "space_group": "C2/m", "property": "Bader charges", "method": {"name": "r²SCAN+U+rVV10 (U = 3 eV on Cu and 1.7 eV on Mn), with Bader's analysis of the density", "program": "our DFT code", "known_error": "In our tests on over 100 crystals, our DFT code's and VASP's mean charges of an element differed by 0.01 e in the median, and by about 0.3 e at most, in perchlorates, where our DFT code's match a calculation with all the electrons."}, "notes": ["Sites are numbered by element in the order of the structure's list, and are given only where an element's atoms differ by 0.05 e or more.", "A Bader charge is not an oxidation state: in a salt it's usually smaller, and in an alloy it also counts how the atoms share the space.", "Our own script averages the atoms' charges, and gives any maximum of the density on a bond between two like atoms of a non-metal or metalloid to those atoms.", "The remaining notes are on the crystal's structure and ground state.", "In our tests on five chlorides and bromides, the gap in r²SCAN with a U was up to 1.5 eV too narrow.", "r²SCAN+U+rVV10 can choose the wrong magnetic order, or give one to a crystal that really has none.", "Where Cu is beyond divalent, the gap and the moments can be false: r²SCAN with a U gave both to LaCuO₃, whose films are paramagnetic metals (Wang et al., arXiv:2504.07369, 2025)."], "caution": "The crystal's structure or ground state is in some doubt; see the notes after the results.", "values": {"mean_charges_e": {"Ba": 1.65, "Cu": 0.99, "Mn": 1.5, "Cl": -0.64}, "charges_of_unlike_sites_e": {"Cl1": -0.58, "Cl2": -0.66, "Cl3": -0.66}, "mean_basin_volumes_Å3": {"Ba": 27.8, "Cu": 13.0, "Mn": 10.9, "Cl": 29.6}}, "structure": {"cell": {"a": 9.332, "b": 7.193, "c": 9.092, "beta": 92.4}, "sites": [["Ba", "2a", 0, 0, 0], ["Cu", "4i", 0.3643, 0, 0.7214], ["Mn", "2c", 0, 0, 0.5], ["Cl", "4i", 0.2617, 0, 0.5004], ["Cl", "4i", 0.3243, 0, 0.9596], ["Cl", "8j", 0.001, 0.2327, 0.7102]], "relaxed_in": "r²SCAN+U+rVV10 (U = 3 eV on Cu and 1.7 eV on Mn)", "starting_structure": "a calculated one from the Alexandria database"}, "ground_state": {"method": "r²SCAN+U+rVV10", "program": "our DFT code", "energy_above_hull_meV_per_atom": 94, "magnetic_order": "ferrimagnetic", "kind_of_order_is_decided_in_this_method": false}, "notes_on_the_results": {"notes": ["The remaining notes are on the crystal's structure and ground state.", "The magnetic order is undecided, since the lowest states are too close to rank with confidence."]}, "run_times": {"this_property": ["Our DFT code, r²SCAN+U+rVV10 single point with Bader charges (12 atoms, 128 k-points, spin-polarised): 68 s on 16 vCPUs (Intel Xeon)."]}}